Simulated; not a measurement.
{"material": "amorphous SiO₂/largely crystalline HfO₂ with an oxide layer of Mg, at 10.9×10¹⁴ cations/cm²", "family": "thinner and thicker dipole layers between amorphous silica and largely crystalline hafnia", "design": {"dopant": "Mg", "codopant": null, "share": 50, "cations": 12}, "added_cations_1e14_per_cm2": {"Mg": 10.88}, "method": "Learned potentials made this structure. NEP89 quenched the two films, and PET-MAD relaxed them, and then, with every mass set to 25 u, melted the middle of the stack at 5000 K, held it at 3200 K for 4.5 ps, cooled it to 1400 K in 9 ps and then to 100 K, and relaxed it. r²SCAN at 500 eV (PAW, Γ point, dipole correction) then relaxed it for up to 12 steps, towards 0.12 eV/Å. Atoms tagged 0 stayed where the potentials put them, and those tagged 2 moved as one body. The undoped stacks' and crystalline oxides' values were calculated beforehand in the DFT code, with the same PAW files. A threshold shift is the vacuum step of a blank, which is the same stack with a layer of HfO₂, less this stack's. The blank's layer has as many cations as this one. What HSE06 adds to the blank is taken from a blank with eight. No cell was tested for whether bonds still join the silica to the hafnia.", "check_against_measurements": "At this dose the method failed its check. With La, Al and Y, mean shifts from the blank were 0.37 V off, where predicting no shift gives 0.29, though the three came out in the measured order. From the stack with no layer, which wasn't the check's zero, they were 0.20 V off. The measured values were interpolated or scaled from other doses, and the other elements and quantities are unchecked at this one. Measured with Mg alone, in other stacks: −0.2 V (Ritzenthaler et al., ICICDT 2015) and −0.5 V (Sato et al., VLSI Symposium 2008), both at unknown doses.", "limits": "There is no silicon channel, gate metal or fixed charge, and the layer was put at the interface by hand. The potentials have no explicit long-range electrostatics. PET-MAD's energies favour large dipoles more than r²SCAN's do, so it probably exaggerates differences between layers. The slab's free faces can set its gap. The melt's height is fixed by an assumed volume for each oxide, which the added thickness mostly repeats.", "note": "This is one small glass. Its step scatters from glass to glass by 0.6 to 1.2 V, depending on the layer, so only the mean of many is a prediction. A state's shares are as the DFT code divides it among the atoms, and another division would give other shares.", "zero_of_the_shifts": "The blank only adds HfO₂ to HfO₂, which should shift nothing, yet its vacuum step lies 0.41 ± 0.05 V from that of the stack with no layer, for an unknown cause. So the zero of these shifts is unsure by about that much, and those from the blank were mostly more negative than the measured ones.", "threshold_shift_of_all_cells_V": {"mean": -0.498, "standard_error": 0.091, "cells": 128, "mean_from_the_stack_with_no_layer": -0.088}, "r2SCAN": {"vacuum_step_hafnia_less_silica_eV": -0.789, "slab_gap_eV": 4.537, "highest_filled_state_shares": {"Si": 0.0, "O": 0.95, "Hf": 0.04, "Mg": 0.01}, "lowest_empty_state_shares": {"Si": 0.05, "O": 0.6, "Hf": 0.16, "Mg": 0.2}, "threshold_shift_V": -0.824, "largest_force_left_eV_per_angstrom": 2.141, "dopants": {"Mg": {"effective_coordination_number": 4.01, "oxygen_bond_angstrom": 2.011, "share_of_its_oxygens_on_Si": 0.3, "share_of_its_oxygens_on_Hf": 0.63}}, "Si_O_Si_bridges": 44, "oxygens_on_one_Si": 8, "O_O_bonds": 0}, "structure_from_the_learned_potentials": {"cell_angstrom": [10.5, 10.5, 29.0], "elements": "Si O Si O O Si Si O Si O O O O Si O Si O O O O Si O Si O O Si Si Si O O O O Si O O Si O O O Si O O O Si O Si O O O O O O O Si Si O O O O O O O Si Si Si O Si O O Si O O Hf Hf Hf Hf Hf O O O Hf Hf O Hf Hf O O O O O O Hf O O O O O O Hf Hf O Hf O O O O O O Hf O O O Hf O Hf O Hf Hf O O O O O Hf O Hf O O O O O Hf Hf O Hf Hf O O O O O O O O O O O Mg O O O O O O O O Mg Mg Mg Mg Mg Mg Mg Mg O Mg Mg Mg", "tags": "111100101001000000000101111000010101001010100010101100110001111111110011222122222111221121121212111112121112121222121121221212121221122121112122111111111111111111111111", "positions_angstrom": [[6.896, 4.761, 9.15], [5.175, 6.204, 14.369], [1.608, 0.973, 11.987], [1.403, 10.019, 12.766], [0.617, 8.298, 5.84], [5.634, 7.336, 8.521], [5.811, 6.263, 12.866], [6.863, 6.361, 8.97], [0.205, 9.04, 12.164], [8.092, 10.269, 7.917], [0.619, 5.64, 5.976], [4.873, 7.82, 9.81], [3.835, 1.949, 5.35], [0.667, 4.243, 6.806], [4.625, 6.351, 7.695], [8.202, 0.136, 6.322], [4.425, 3.103, 7.592], [7.179, 9.641, 5.51], [0.771, 4.534, 8.404], [8.822, 2.155, 8.551], [4.677, 1.736, 8.43], [5.387, 4.429, 9.743], [8.435, 2.931, 7.184], [2.802, 9.352, 9.556], [6.808, 4.999, 12.661], [4.151, 5.006, 10.653], [4.168, 2.214, 11.323], [1.352, 7.004, 6.436], [7.817, 1.752, 6.199], [5.42, 7.312, 5.349], [9.778, 3.491, 6.484], [0.29, 9.008, 10.52], [3.579, 0.453, 5.993], [6.684, 10.386, 12.878], [2.006, 3.444, 6.373], [4.047, 8.993, 10.554], [9.753, 10.49, 5.842], [1.272, 7.04, 8.07], [4.615, 6.047, 11.775], [5.799, 8.831, 5.915], [5.727, 1.991, 11.652], [2.869, 7.014, 5.888], [3.18, 1.352, 12.275], [7.788, 0.97, 8.965], [6.238, 1.427, 8.754], [0.658, 9.84, 6.338], [7.937, 4.375, 10.318], [2.009, 0.063, 5.783], [0.471, 6.174, 10.434], [0.725, 9.852, 7.947], [7.784, 0.582, 10.545], [5.223, 10.167, 10.674], [3.978, 0.544, 7.571], [3.627, 3.347, 6.196], [0.321, 6.029, 12.037], [1.29, 0.792, 10.379], [5.976, 8.555, 7.508], [4.214, 4.76, 5.597], [7.401, 4.099, 7.707], [3.607, 8.65, 12.015], [0.382, 7.524, 12.702], [3.84, 1.915, 9.785], [8.134, 4.406, 11.939], [1.398, 5.824, 9.181], [6.399, 0.505, 11.44], [3.688, 3.742, 11.638], [1.265, 9.871, 9.518], [9.316, 5.477, 12.371], [4.566, 9.791, 5.432], [4.319, 6.324, 6.092], [9.384, 9.728, 12.795], [2.895, 5.49, 9.751], [6.784, 4.378, 22.12], [9.371, 2.625, 23.218], [4.121, 9.627, 23.211], [5.216, 4.942, 15.85], [9.373, 9.625, 23.216], [8.224, 0.878, 23.644], [5.375, 6.126, 21.635], [2.653, 6.127, 21.831], [1.537, 4.378, 22.122], [5.12, 6.1, 19.558], [1.27, 4.334, 19.989], [0.002, 2.575, 19.428], [9.37, 6.124, 23.218], [5.415, 4.381, 23.594], [4.118, 2.374, 17.676], [8.853, 6.412, 18.423], [0.164, 7.88, 23.584], [1.34, 6.1, 17.934], [6.899, 2.622, 18.35], [1.537, 7.878, 22.114], [0.668, 2.04, 12.684], [8.223, 4.378, 23.646], [1.34, 9.725, 17.994], [0.164, 4.373, 23.592], [2.357, 0.984, 15.997], [4.029, 0.814, 19.67], [2.359, 8.003, 17.94], [2.658, 0.929, 18.095], [3.927, 9.632, 17.633], [6.786, 7.873, 22.116], [6.511, 9.654, 18.048], [2.65, 2.63, 21.834], [8.972, 9.403, 18.477], [4.111, 4.354, 19.535], [9.322, 1.959, 17.62], [0.126, 2.62, 21.636], [5.204, 2.57, 19.446], [7.905, 6.124, 21.824], [6.448, 7.866, 19.989], [5.371, 2.636, 21.635], [6.787, 0.878, 22.116], [2.65, 9.629, 21.823], [0.052, 9.765, 19.564], [5.413, 0.879, 23.583], [7.941, 0.758, 18.557], [5.096, 9.546, 19.497], [8.224, 7.871, 23.644], [9.328, 4.189, 19.337], [7.9, 2.63, 21.83], [2.974, 7.882, 23.641], [3.601, 5.4, 16.897], [4.121, 2.629, 23.221], [0.96, 7.875, 19.848], [1.535, 0.878, 22.117], [7.238, 8.782, 15.395], [2.974, 0.876, 23.642], [6.192, 6.125, 17.843], [0.123, 9.629, 21.63], [5.415, 7.878, 23.587], [5.816, 9.818, 16.103], [7.653, 4.66, 18.232], [2.973, 4.381, 23.651], [4.122, 6.128, 23.22], [0.034, 5.94, 19.462], [5.373, 9.624, 21.628], [9.3, 0.951, 19.997], [7.145, 4.231, 16.273], [6.594, 4.558, 19.982], [0.13, 6.123, 21.637], [1.419, 2.647, 17.949], [0.164, 0.873, 23.59], [7.897, 9.625, 21.834], [4.298, 3.541, 14.79], [6.315, 1.193, 15.946], [1.355, 0.904, 19.912], [2.692, 3.939, 13.643], [6.505, 0.773, 20.034], [6.466, 7.71, 12.721], [2.156, 7.848, 15.977], [3.871, 7.726, 19.354], [9.547, 2.159, 14.88], [1.276, 4.067, 15.162], [4.355, 9.844, 14.761], [1.308, 4.985, 12.712], [7.631, 7.932, 18.295], [4.265, 1.845, 15.705], [7.932, 2.415, 15.938], [9.274, 1.268, 13.122], [2.482, 9.649, 15.138], [2.603, 4.275, 18.291], [7.803, 8.87, 13.548], [5.068, 9.117, 13.124], [8.63, 3.029, 12.537], [1.85, 5.819, 15.962], [0.647, 2.336, 16.078], [10.382, 3.627, 13.665]]}, "structure_after_r2SCAN": {"cell_angstrom": [10.5, 10.5, 29.0], "elements": "Si O Si O O Si Si O Si O O O O Si O Si O O O O Si O Si O O Si Si Si O O O O Si O O Si O O O Si O O O Si O Si O O O O O O O Si Si O O O O O O O Si Si Si O Si O O Si O O Hf Hf Hf Hf Hf O O O Hf Hf O Hf Hf O O O O O O Hf O O O O O O Hf Hf O Hf O O O O O O Hf O O O Hf O Hf O Hf Hf O O O O O Hf O Hf O O O O O Hf Hf O Hf Hf O O O O O O O O O O O Mg O O O O O O O O Mg Mg Mg Mg Mg Mg Mg Mg O Mg Mg Mg", "tags": "111100101001000000000101111000010101001010100010101100110001111111110011222122222111221121121212111112121112121222121121221212121221122121112122111111111111111111111111", "positions_angstrom": [[6.886, 4.763, 9.134], [5.117, 5.918, 14.315], [1.573, 0.906, 11.942], [1.289, 9.964, 12.711], [0.617, 8.298, 5.84], [5.634, 7.336, 8.521], [5.757, 6.133, 12.833], [6.863, 6.361, 8.97], [0.122, 8.96, 12.083], [8.092, 10.269, 7.917], [0.619, 5.64, 5.976], [4.869, 7.787, 9.818], [3.835, 1.949, 5.35], [0.667, 4.243, 6.806], [4.625, 6.351, 7.695], [8.202, 0.136, 6.322], [4.425, 3.103, 7.592], [7.179, 9.641, 5.51], [0.771, 4.534, 8.404], [8.822, 2.155, 8.551], [4.677, 1.736, 8.43], [5.395, 4.385, 9.739], [8.435, 2.931, 7.184], [2.8, 9.297, 9.522], [6.816, 4.92, 12.585], [4.121, 4.94, 10.623], [4.13, 2.153, 11.305], [1.352, 7.004, 6.436], [7.817, 1.752, 6.199], [5.42, 7.312, 5.349], [9.778, 3.491, 6.484], [0.278, 8.93, 10.458], [3.579, 0.453, 5.993], [6.646, 10.31, 12.828], [2.006, 3.444, 6.373], [4.038, 8.965, 10.532], [9.753, 10.49, 5.842], [1.272, 7.04, 8.07], [4.562, 5.97, 11.745], [5.799, 8.831, 5.915], [5.684, 1.928, 11.646], [2.869, 7.014, 5.888], [3.143, 1.27, 12.245], [7.788, 0.97, 8.965], [6.238, 1.427, 8.754], [0.658, 9.84, 6.338], [7.984, 4.404, 10.253], [2.009, 0.063, 5.783], [0.487, 6.108, 10.462], [0.725, 9.852, 7.947], [7.768, 0.569, 10.546], [5.208, 10.145, 10.577], [3.978, 0.544, 7.571], [3.627, 3.347, 6.196], [0.348, 5.965, 12.068], [1.264, 0.729, 10.343], [5.976, 8.555, 7.508], [4.214, 4.76, 5.597], [7.401, 4.099, 7.707], [3.589, 8.684, 12.007], [0.289, 7.475, 12.679], [3.813, 1.863, 9.767], [8.132, 4.34, 11.86], [1.396, 5.816, 9.179], [6.354, 0.45, 11.401], [3.62, 3.669, 11.576], [1.267, 9.811, 9.493], [9.383, 5.291, 12.387], [4.566, 9.791, 5.432], [4.319, 6.324, 6.092], [9.268, 9.604, 12.662], [2.9, 5.458, 9.699], [6.268, 3.922, 21.9], [8.855, 2.169, 22.999], [3.605, 9.171, 22.991], [4.97, 4.568, 15.72], [8.857, 9.169, 22.996], [7.708, 0.422, 23.424], [4.859, 5.67, 21.416], [2.137, 5.671, 21.611], [1.021, 3.922, 21.902], [4.659, 5.614, 19.322], [0.845, 3.921, 19.748], [-0.445, 2.149, 19.194], [8.854, 5.668, 22.998], [4.899, 3.925, 23.375], [3.808, 1.684, 17.351], [8.433, 5.978, 18.249], [-0.352, 7.424, 23.365], [0.934, 5.711, 17.651], [6.444, 2.235, 18.294], [1.021, 7.422, 21.895], [0.717, 2.059, 12.605], [7.707, 3.922, 23.426], [0.862, 9.28, 17.768], [-0.352, 3.917, 23.372], [1.805, 0.556, 15.777], [3.508, 0.339, 19.504], [1.937, 7.602, 17.701], [2.191, 0.456, 17.896], [3.46, 9.201, 17.442], [6.27, 7.417, 21.896], [6.04, 9.095, 17.91], [2.134, 2.174, 21.615], [8.496, 8.958, 18.244], [3.663, 3.846, 19.219], [8.903, 1.734, 17.481], [-0.39, 2.164, 21.416], [4.692, 2.064, 19.228], [7.389, 5.668, 21.605], [5.962, 7.372, 19.792], [4.856, 2.18, 21.415], [6.272, 0.422, 21.897], [2.134, 9.172, 21.603], [-0.44, 9.335, 19.338], [4.897, 0.423, 23.364], [7.448, 0.354, 18.263], [4.595, 9.066, 19.322], [7.708, 7.415, 23.424], [8.901, 3.792, 19.25], [7.384, 2.174, 21.61], [2.458, 7.426, 23.422], [3.279, 4.995, 16.687], [3.605, 2.173, 23.001], [0.501, 7.442, 19.646], [1.019, 0.422, 21.897], [6.841, 8.543, 15.13], [2.458, 0.42, 23.422], [5.786, 5.62, 17.606], [-0.393, 9.173, 21.411], [4.899, 7.422, 23.368], [5.584, 9.54, 16.034], [7.263, 4.175, 18.108], [2.457, 3.925, 23.432], [3.606, 5.672, 23.001], [-0.37, 5.528, 19.244], [4.857, 9.168, 21.408], [8.837, 0.524, 19.706], [6.832, 3.735, 16.104], [6.143, 4.2, 19.801], [-0.386, 5.667, 21.418], [1.067, 2.234, 17.747], [-0.352, 0.417, 23.37], [7.381, 9.169, 21.614], [4.065, 3.144, 14.634], [6.549, 0.627, 16.159], [0.872, 0.462, 19.687], [2.456, 3.574, 13.486], [6.02, 0.276, 19.784], [6.362, 7.595, 12.615], [1.926, 7.514, 15.711], [3.409, 7.255, 19.125], [9.355, 1.896, 14.653], [1.061, 3.717, 15.019], [4.126, 10.085, 14.672], [1.405, 5.068, 12.808], [7.186, 7.456, 18.18], [3.658, 1.382, 15.372], [7.815, 2.025, 15.796], [9.088, 1.118, 12.899], [2.234, 9.329, 14.89], [2.108, 3.94, 18.043], [7.705, 8.716, 13.449], [5.022, 9.067, 13.182], [8.566, 2.912, 12.363], [1.62, 5.502, 15.671], [0.422, 2.003, 15.846], [10.172, 3.46, 13.599]]}, "run_times": ["melt and quench of 2 cells with the learned potential PET-MAD, 64 runs (168 atoms): 2,048 to 5,435 s each on 4 vCPUs (AMD EPYC, Intel Xeon).", "r²SCAN relaxation, 128 runs (168 atoms): 111 to 1,016 s each on 16 vCPUs (AMD EPYC, Intel Xeon).", "HSE06 single point, 4 runs (168 atoms): 385 to 671 s each on 16 vCPUs (AMD EPYC, Intel Xeon)."]}